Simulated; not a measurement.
{"formula": "Yb3Al5O12", "space_group": "Ia-3d", "property": "altermagnetism and spin splitting", "method": {"name": "r²SCAN", "program": "dft", "known_error": "Its classing of a given order agreed with a second analysis for all 137 antiferromagnets in our tests, so it is as sure as the calculated order and structure."}, "notes": ["These values belong to the calculated collinear order, which may well not be the real one, and another order would have others.", "The values leave out spin–orbit coupling.", "The remaining notes are on the crystal's structure and ground state.", "r²SCAN binds trivalent Yb too weakly, by about 0.6 eV for each Yb atom beyond its usual error, and divalent YbCl₂ by 0.4, in our tests against measurement. It also puts Yb's filled 4f levels too high, which narrows the gap of a compound of divalent Yb or closes it.", "Beside the open 4f shell of trivalent Ce, Eu or Yb, the gap in r²SCAN usually opens at the 4f levels, and was 4 to 8 times too narrow in our tests on five oxides.", "With spin–orbit coupling a gap in r²SCAN is usually too narrow, so it needn't be nearer the real one than the gap without.", "r²SCAN can choose the wrong magnetic order, or give one to a crystal that really has none."], "caution": "Some of these results are doubtful; see the notes after them.", "values": {"is_altermagnet": false, "largest_spin_moment_within_a_sphere_μB": 0.92, "best_other_order_less_best_altermagnet_meV_per_magnetic_atom": -0.3}, "structure": {"cell": {"a": 11.916}, "sites": [["Yb", "24c", 0.125, 0, 0.25], ["Al", "16a", 0, 0, 0], ["Al", "24d", 0.375, 0, 0.25], ["O", "96h", 0.0301, 0.0519, 0.6493]], "relaxed_in": "r²SCAN", "starting_structure": "a measured one from the Crystallography Open Database"}, "ground_state": {"method": "r²SCAN", "program": "dft", "energy_above_hull_meV_per_atom": 0, "magnetic_order": "antiferromagnetic", "kind_of_order_is_decided_in_this_method": false}, "notes_on_the_results": {"notes": ["In the calculated order, spins are parallel out to 3.65 Å, and opposed in all of the Yb–Yb pairs at 5.57 Å and in all at 5.96 Å. The real crystal's pattern can be another.", "It isn't an altermagnet, since an inversion takes one spin's atoms to the other's, which makes the two spins' bands the same at every k-point. Of the orders that were searched, the best altermagnet lies within 0.5 meV per Yb of it, which is too close to rank. That compares the best order of each sort on the structure and k-points of the search's rougher runs, and so leaves out what each gains by relaxing.", "The remaining notes are on the crystal's structure and ground state.", "The magnetic order is undecided, since the lowest states are too close to rank with confidence.", "The gap depends on the order: in r²SCAN and on the same k-points, another state, with a net moment of 3.0 μB per formula unit, has a gap that is 0.09 eV narrower.", "The ground state's band edges weren't searched for again with spin–orbit coupling, so its gap with that may be too wide."]}}